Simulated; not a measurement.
{"formula": "AuSn4", "space_group": "Ccce", "property": "surface energy and work function", "of": {"face": "(0 1 0)", "termination": "2 Sn, with Au at 1.55 Å beneath it as cut"}, "method": {"name": "r²SCAN on a slab", "program": "dft", "known_error": "In our r²SCAN tests, work functions were 0.2 eV too low on average and up to 0.7 (37 faces of 16 crystals), and five elements' mean surface energies within 21% of measurement; compounds' are untested."}, "notes": ["The surface stress is rough: in our test on one face of a metal, it went from 0.8 to 1.9 N/m with the mesh and the thickness.", "The cut breaks 9.3 Sn–Sn (3.05 Å) bonds per nm², for the two new faces together.", "The slab is bare and stoichiometric. A learned potential (PET-OMat) chose its cut and starting positions, from which r²SCAN relaxed it. A reconstruction may have been missed, and no other thickness was tried.", "The values leave out spin–orbit coupling.", "The remaining notes are on the crystal's structure and ground state.", "r²SCAN puts grey tin, the reference for Sn, about 0.1 eV per atom too far below white tin, the metal (against the real difference in Mehl et al., arXiv:2010.07168). So a metal's formation energy can be about 0.1 eV too high for each Sn atom, as our fit to measured intermetallics also finds, with a wide scatter. That changes its energy above the hull only where elemental Sn is a competing phase."], "structure": {"origin_choice": 2, "cell": {"a": 6.574, "b": 11.858, "c": 6.539}, "sites": [["Au", "4a", 0, 0.25, 0.25], ["Sn", "16i", 0.1649, 0.1194, 0.5852]], "relaxed_in": "r²SCAN", "starting_structure": "a calculated one from the Materials Project", "slab": {"atoms": 30, "thickness_A": 17.8, "surface_cell": {"a": 6.57, "b": 6.54, "gamma": 90.0}}}, "values": {"surface_energy_J_per_m2": 0.42, "work_function_eV": 4.05, "tensile_surface_stress_averaged_over_directions_N_per_m": -0.9, "outer_atoms_move_out_from_slab_middle_A": {"Sn": -0.11}}, "ground_state": {"method": "r²SCAN", "program": "dft", "energy_above_hull_meV_per_atom": 85, "magnetic_order": "none"}, "run_times": {"this_property": ["The learned potential PET-OMat, first guess at the structure, which DFT may not use (10 atoms): 9 s on 4 vCPUs (AMD EPYC).", "The learned potential PET-OMat, screening and relaxations of candidate slabs, 3 runs (at most 112 atoms): from 75 s (1 face) to 8.0 min (14 faces) on 16 vCPUs (AMD EPYC), summing to 11 min.", "r²SCAN relaxation in a fixed cell, 4 runs (36 k-points, cell with vacuum): from 2.2 min (20 atoms, 4 steps) to 12 min (30 atoms, 11 steps) on 16 vCPUs (AMD EPYC), summing to 29 min.", "r²SCAN single point, 7 runs: from 21 s (10 atoms, 720 k-points) to 1.8 min (30 atoms, 72 k-points, cell with vacuum) on 16 vCPUs (AMD EPYC), summing to 6.4 min.", "Together these used 12 vCPU-hours.", "These runs were for 4 cuts of its faces together."]}}